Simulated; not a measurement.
{"material": "amorphous Ge₂₈Te₄₈Se₂₄", "nominal_atomic_percent": {"Ge": 28.0, "Se": 24.0, "Te": 48.0}, "how_its_cells_were_made": "A learned potential (a NEP) cooled 6 melts of about 100 atoms (starting temperature 1200 K) at 0.7 K/ps, under 0.3 GPa, and another, PET-MAD, annealed them. VASP, in r²SCAN+rVV10 without spin, then relaxed each glass's atoms and volume at 0 K. The melts were cooled under a load, which was chosen to bring six trial glasses near their measured densities. So fast a quench leaves more disorder than a real glass has, and the composition may really crystallise or unmix.", "cell": "Number 2 of 6. One cell's values scatter about the glass's.", "atoms_in_the_cell": {"Ge": 28, "Se": 24, "Te": 48}, "structure": {"method": "A learned potential's quench, last relaxed in r²SCAN+rVV10 by our DFT code.", "cubic_cell_side_angstrom": 15.036, "positions_angstrom": {"Ge": [[13.04, 4.0, 4.6], [4.21, 13.31, 10.36], [1.07, 2.04, 10.54], [6.86, 6.45, 12.17], [14.21, 7.29, 9.85], [3.83, 13.02, 3.58], [5.16, 12.57, 13.77], [0.55, 7.65, 11.97], [12.76, 10.24, 3.71], [5.66, 5.27, 0.43], [6.42, 6.42, 3.84], [12.3, 12.14, 10.26], [14.24, 4.46, 12.35], [13.19, 9.97, 7.47], [3.65, 4.51, 1.67], [8.26, 3.86, 9.8], [1.04, 10.93, 2.59], [9.94, 11.62, 12.82], [0.31, 2.53, 1.89], [3.02, 12.59, 15.0], [7.4, 12.2, 14.64], [3.38, 14.81, 12.12], [13.14, 10.08, 12.99], [0.92, 7.6, 8.1], [7.0, 13.05, 7.71], [8.3, 3.45, 13.67], [12.45, 7.13, 14.42], [6.39, 13.84, 5.45]], "Se": [[11.63, 14.32, 10.97], [5.99, 3.25, 14.23], [8.59, 13.54, 13.05], [4.12, 14.58, 5.34], [11.48, 8.35, 12.6], [11.68, 9.49, 5.68], [3.21, 14.23, 1.68], [2.45, 10.42, 0.74], [0.03, 0.04, 9.75], [0.47, 9.75, 7.13], [10.25, 10.88, 10.58], [2.27, 11.51, 4.53], [8.84, 5.75, 13.35], [12.63, 4.8, 14.09], [7.55, 5.74, 1.77], [1.31, 5.52, 12.66], [5.27, 14.93, 13.55], [14.65, 2.14, 12.48], [3.31, 1.98, 11.35], [14.67, 12.7, 1.87], [12.29, 8.47, 9.1], [14.8, 9.04, 3.22], [12.9, 12.3, 7.93], [5.17, 11.51, 11.63]], "Te": [[1.34, 13.78, 13.39], [13.43, 0.81, 1.19], [9.59, 13.19, 7.38], [13.36, 4.81, 9.92], [10.54, 0.27, 8.81], [13.07, 5.89, 6.36], [2.5, 12.17, 8.8], [5.94, 14.88, 9.18], [4.45, 3.25, 3.82], [4.98, 7.17, 13.83], [9.96, 5.8, 9.38], [9.44, 2.09, 0.54], [6.31, 11.86, 3.48], [2.34, 6.54, 2.67], [1.2, 1.66, 4.22], [7.31, 4.48, 5.84], [7.91, 0.74, 4.55], [3.35, 7.56, 9.05], [9.66, 5.8, 5.22], [1.59, 14.54, 7.82], [6.29, 1.58, 2.51], [1.15, 3.81, 8.6], [10.64, 3.82, 3.58], [7.74, 8.64, 4.77], [8.16, 2.43, 7.64], [4.04, 5.99, 6.79], [12.14, 12.22, 14.04], [3.83, 3.37, 7.7], [2.41, 9.34, 11.64], [4.63, 8.16, 2.78], [8.5, 9.88, 14.19], [13.29, 12.75, 4.0], [11.2, 7.18, 1.68], [10.93, 9.88, 1.88], [2.23, 2.9, 0.18], [11.72, 1.36, 14.17], [6.19, 10.63, 8.15], [7.82, 13.54, 1.75], [13.72, 1.57, 5.3], [5.26, 9.61, 5.62], [8.19, 7.7, 8.52], [0.92, 5.97, 6.06], [8.93, 2.06, 11.58], [14.73, 8.51, 14.42], [5.9, 4.78, 10.42], [14.56, 10.99, 11.02], [7.57, 8.68, 11.04], [14.45, 4.88, 2.57]]}}, "density": {"method": "The volume that VASP's r²SCAN+rVV10 gave after the learned potential's quench.", "known_error": "It was about 4% under the measured density in 32 chalcogenide glasses and films.", "g_per_cm3": 4.91}, "thermal_conductivity": {"method": "Calculated by the harmonic theory of Allen and Feldman, in r²SCAN+rVV10 without spin, by our plane-wave PAW DFT code. That relaxed the cell's atoms again at its volume, to 0.003 eV/Å, and found its force constants by perturbation theory, at 300 eV and Γ. They were interpolated to 4×4×4 wavevectors, with the long-ranged forces of the Born charges. A mode's diffusivity sums its couplings to the others by the heat flux, and we gave that sum's delta function a Gaussian's standard deviation of 0.31 meV, which is four spacings of the lower half of the modes. The modes have Bose–Einstein statistics, and the structure is frozen at every temperature. Anharmonicity, the long free paths of sound waves, any electrons' heat and a film's interfaces are left out.", "known_error": "It usually reads low, and it failed its check on changes. For about 35 chalcogenide glasses and films at room temperature, it gave a median of about 0.75 of the measured value, and 0.6 to 1.15 for eight in ten. Most bulk selenides read about 0.7, as did Ge₂Sb₂Te₅, the best-measured film, while one laboratory's films and two Te-rich glasses mostly read high. It followed the changes among bulk Ge–Ga–Se glasses, but among like tellurides it did worse than assuming none. Other temperatures are unchecked, and many such glasses soften or crystallise below 600 K.", "at_300_k_w_per_m_k": 0.12, "along_x_y_and_z_at_300_k_w_per_m_k": [0.118, 0.107, 0.134], "by_temperature_w_per_m_k": {"100 K": 0.111, "150 K": 0.116, "200 K": 0.118, "250 K": 0.119, "300 K": 0.12, "400 K": 0.12, "500 K": 0.121, "600 K": 0.121}}, "dielectric_response": {"method": "Perturbation theory in r²SCAN+rVV10 by our DFT code, on one shifted k-point, with the ions' part from the harmonic modes at Γ. One soft mode can dominate that part in a cell.", "known_error": "These weren't checked against measurements, and defect levels in a quenched cell's gap can inflate them. In 99 chalcogenide cells the electronic constant was a median 6% above that of a method in VASP, and the static one 9%. In this cell, the program warned that the k-points may be too few for this response.", "electronic_dielectric_constant": 10.7, "static_dielectric_constant": 16.6, "mean_born_charges_e": {"Ge": 2.03, "Se": -1.49, "Te": -0.44}}, "run_times": ["r²SCAN+rVV10 relaxation, perturbation theory with a field and Allen–Feldman sums in our DFT code (100 atoms): 2,918 s on 16 vCPUs (AMD EPYC)."]}